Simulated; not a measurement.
{"formula": "MnSbF2", "space_group": "R-3m", "property": "magnetocrystalline anisotropy and orbital moments", "method": {"name": "r²SCAN with spin–orbit coupling, by second variation with a local stand-in for r²SCAN's exchange–correlation kernel in the spins' response", "program": "dft", "known_error": "On 20 ferromagnetic metals in our tests, given their measured structures and orders, it had the measured easy direction for 15 and the anisotropy constant within a factor of two for 10, but another order can reverse its sign."}, "notes": ["These values belong to the calculated collinear order, which may well not be the real one, and another order would have others.", "The finest k-mesh has 5,400 points, with 56 empty bands and a smearing of 0.1 eV.", "The remaining notes are on the crystal's structure and ground state.", "r²SCAN+U+rVV10 can choose the wrong magnetic order, or give one to a crystal that really has none."], "caution": "The crystal's structure or ground state is in some doubt; see the notes after the results.", "structure": {"cell": {"a": 3.224, "c": 26.489}, "sites": [["Mn", "3a", 0, 0, 0], ["Sb", "3b", 0, 0, 0.5], ["F", "6c", 0, 0, 0.3709]], "relaxed_in": "r²SCAN+U+rVV10 (U = 1.7 eV on Mn)", "starting_structure": "a calculated one from the Alexandria database"}, "values": {"anisotropy_constant_MJ_per_m3": null}, "ground_state": {"method": "r²SCAN+U+rVV10", "program": "dft", "energy_above_hull_meV_per_atom": 315, "magnetic_order": "ferromagnetic", "kind_of_order_is_decided_in_this_method": false}, "notes_on_the_results": {"notes": ["None of the figures below is given as a value, since it is an oxide or a halide that comes out as a metal, which is often false and then spoils the anisotropy.", "Spin–orbit coupling is added to the collinear state by second variation. In r²SCAN the spin moments within atomic spheres are Mn 4.24, Sb −0.03, F 0.10 μB. This calculation leaves out the U, so its moments and gap differ from the ground state's. The net spin moment gives μ₀M = 0.73 T.", "The spins come out lying in the plane at right angles to c. Along c they cost 0.203 meV per magnetic atom more, so K = −0.41 MJ/m³, to within about 0.03 from the k-points and their smearing.", "Orbital moments within atomic spheres are all under 0.002 μB.", "The remaining notes are on the crystal's structure and ground state.", "The magnetic order is undecided, since the lowest states are too close to rank with confidence.", "The crystal comes out as a metal with its U, which suits insulators: a U favours moments, and an order of charges or orbitals that would open a gap can be missed."]}, "run_times": {"this_property": ["r²SCAN single point with force-theorem magnetic anisotropy (4 atoms, 675 k-points, spin-polarised): 38 s on 4 vCPUs (AMD EPYC).", "r²SCAN single point with force-theorem magnetic anisotropy (4 atoms, 675 k-points, 5,400-point k-mesh for the non-self-consistent bands, spin-polarised): 36 s on 16 vCPUs (AMD EPYC).", "pymatgen, Ewald sums of magnetic dipoles: 1 s on 4 vCPUs (AMD EPYC).", "Together these used 12 vCPU-minutes."]}}